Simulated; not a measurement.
{"formula": "GdPdAl", "space_group": "P-62m", "property": "Mössbauer parameters", "of": {"nucleus": "155Gd"}, "method": {"name": "r²SCAN", "program": "dft", "known_error": "In our tests its isomer shifts missed 17 measured ones by 0.02 mm/s on average, of a range of 0.7."}, "notes": ["The parameters are for atoms at rest. Velocities are for the γ ray of 86.5 keV. The coupling is eQVzz, for the ground level's tabulated quadrupole moment Q of +1270 mb (Stone, IAEA, INDC(NDS)-0833, 2021).", "The isomer shift is against a source in SmPd₃, from the density at the nucleus by a straight line that is fitted to the measured shifts of 17 sites. Thirteen of those sites are in closely related silicides, and none is in an oxide. In our tests on three metals, Vzz was 0.4 to 1.6 times the measured one.", "Spin–orbit coupling is left out, which can move the gradients at and beside Gd. In our tests it moved some heavy elements' by next to nothing, and Bi's in Bi₂Se₃ by over half.", "The gradients are those of the magnetic state, whose order, uneven filling of the orbitals or slight distortion can give a site a gradient or an asymmetry that the structure's symmetry forbids.", "Where the asymmetry is near 1, the signs and Vzz's axis say little.", "The remaining notes are on the crystal's structure and ground state.", "A real form can lie above another if it is made at high pressure or temperature. DFT can also misrank two forms, as r²SCAN puts rutile above anatase, and hcp Co above bcc.", "r²SCAN can choose the wrong magnetic order in a metal."], "caution": "The crystal's structure or ground state is in some doubt; see the notes after the results.", "structure": {"cell": {"a": 7.095, "c": 4.165}, "sites": [["Gd", "3f", 0.4177, 0, 0], ["Pd", "1a", 0, 0, 0], ["Pd", "2d", "1/3", "2/3", 0.5], ["Al", "3g", 0.768, 0, 0.5]], "relaxed_in": "r²SCAN", "starting_structure": "a calculated one from the Materials Project"}, "values": {"sites": {"Gd": {"isomer_shift_mm_per_s": 0.26, "quadrupole_coupling_mm_per_s": -2.94, "Vzz_1e21_V_per_m2": -6.67, "asymmetry": 0.86, "Vzz_axis": "along c"}}}, "ground_state": {"method": "r²SCAN", "program": "dft", "energy_above_hull_meV_per_atom": 11, "magnetic_order": "ferromagnetic", "kind_of_order_is_decided_in_this_method": false}, "notes_on_the_results": {"notes": ["No hyperfine field is given, since in our tests at Eu and Gd its contact part was 3 to 8 times the whole measured field.", "The remaining notes are on the crystal's structure and ground state.", "The crystal lies 11 meV per atom above another structure of this formula, one built by analogy with a form of TbPdAl, in space group Pnma.", "The magnetic order is undecided, since the lowest states are too close to rank with confidence."]}, "run_times": {"this_property": ["r²SCAN single point with electric field gradients, 2 runs (9 atoms, spin-polarised): 71 s (1,215 k-points) and 3.3 min (2,880 k-points) on 16 vCPUs (AMD EPYC)."]}}